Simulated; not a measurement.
{"title": "A matched pair for the selective deposition of Ru: Ru(tmm)(CO)₃, with no inhibitor, on oxidised Ru and on SiO₂", "precursor": "Ru(tmm)(CO)₃ [tricarbonyl(trimethylenemethane)ruthenium]", "co-reactant": "H₂ [hydrogen]", "series": ["Selective deposition: Ru(tmm)(CO)₃ [tricarbonyl(trimethylenemethane)ruthenium], with no inhibitor, on two surfaces. The first is each member in turn, and the second is amorphous SiO₂ with 4.1 OH per nm²", "Selective deposition: each precursor, with no inhibitor, on two surfaces. The first is a disordered RuO₂ layer on Ru(0001), with 3.8 OH per nm² (a model of ruthenium's native oxide), and the second is amorphous SiO₂ with 4.1 OH per nm²"], "method": "Plane-wave PAW DFT, on periodic slabs. Learned potentials quenched any glass and proposed the poses and paths, and r²SCAN+rVV10 refined the lowest, so it gives the structures, bond lengths and charges. The other functionals' energies are single points on those structures, with hybrids only where the slab has a gap. A lower pose or path may exist, and only a few sorts of first reaction were searched.", "known_errors": "Such calculations failed our test of whether they predict a measured selectivity. A kinetic rule, which we fixed beforehand, turned their energies into a call of growth on one surface, on the other, or with no selectivity. It was right for 22 of 50 published cases (44%), where always saying “no selectivity” is right for 25. Of the 25 selective cases it got 6 and had 3 backwards, and it called 9 of the other 25 selective. Where all the functionals agreed it was right for 19 of 38. On 24 further cases it got 11, as does that same guess. This tests the slabs, the energies and that rule together, and says nothing of any one energy's accuracy. The simpler comparisons of rates that are given here weren't tested themselves, and neither they nor the methods' agreement should be read as a forecast of whether or where a film grows. Each surface is one small, ideal patch, which is taken to stay as it is. A rate is that of the most reactive site that was found, however scarce, so a face with few such sites can seem as reactive as one with many. Steps, grain boundaries, dirt, later reactions, the precursor's decomposition in the gas and the growth of nuclei are left out, so a ratio of first steps' rates isn't a film's selectivity. This method's transition states missed our check against measurements: r²SCAN+rVV10 put 18 of 19, mostly of small molecules on silicon and metals, lower against the gas than experiments do, and was off by 0.38 eV on average (76% of their mean size, or 3.7 decades in a rate at 250 °C), and rev-vdW-DF2 by 0.30 eV (59%). A second check judged r²SCAN+rVV10's mean errors by pass marks that we fixed beforehand. Its measurements are mostly of small molecules, and its desorptions mostly of weakly bound ones, near 200 K. The 55 free-energy barriers to desorption from metals were 22% off, mostly too high, which passes, but is no better than guessing one value for all (rev-vdW-DF2 was 30% off, mostly too low, and misses). Without Au and Ag r²SCAN+rVV10's error is 32%, which would miss. The 31 on bare oxides and graphite were 18% off, which passes (rev-vdW-DF2 was 29% off, and misses). The 20 prefactors of desorption were 1.5 decades off, mostly too high, which only just passes, but is no better than guessing one value for all. The 16 free-energy barriers to a first reaction on metals were 26% off, mostly too low, which misses (rev-vdW-DF2 was 26% off, mostly too low, and misses). The 14 free-energy barriers to a layer's decomposition on metals were 51% off, mostly too high, which misses, and is no better than guessing one value for all (rev-vdW-DF2 was 50% off, and misses). The worst was four times too high, in a perfect layer that left its fragments no free site, and 3 more layers gave no value. The 10 chances that a precursor reacts at a collision were 4.2 decades off, too high in 8, which misses, and is no better than guessing one value for all (rev-vdW-DF2 was 4.0 decades off, too high in 8, and misses). About half of those references are our estimates from the dose that saturates a face, whereas the calculation is for its best site. The 12 chances that H₂ or CH₄ reacts at a collision with a metal were 1.6 decades off, too high in 12, which passes (rev-vdW-DF2 was 1.0 decades off, too high in 10, and passes). The 43 full layers' densities were 27% off, which misses. On metals the outcome was right for 42 of 43 molecules that react on heating, and 18 of 27 that leave whole, which misses. Another 5 of its slowest cases hadn't ended. No rate was checked for a precursor of Mo, Ru or Hf, on a native oxide, or for any precursor on a layer. The SiO₂ slab isn't in its lowest form. The values here count from the slab as it was prepared, unless they say otherwise.", "definitions": "Energies are electronic ones, in eV, with no zero-point term. A binding energy, a top and a reaction energy count from the surface and the molecule apart, and are negative where they lie lower. A reaction's top is its highest saddle, or what stands in for one, and its products may lie higher still. Its barrier is that top above the whole molecule's bound state, as it's given. No barrier was searched between that state and the gas or a path's start, so the desorption barrier is taken as the binding's size. A reaction's values are those of the site where its path was followed, and its product may lie lower at another. A table of the fastest reaction's rates takes each method's own fastest at each temperature. A star marks what is bound to the surface, and ·H a molecule or ligand that has taken up a hydrogen.", "rates": {"about": "Rates are by transition-state theory, from each named method's energies on r²SCAN+rVV10's structures, with a value for each temperature. The spread is the range of the methods' logarithms. rev-vdW-DF2 and optB88-vdW are close kin, so their agreement shows little. Gases are ideal, with their translation, rigid rotation, symmetry number and spin. Calculated vibrations are r²SCAN+rVV10's harmonic ones, of the whole molecule and of the surface's light atoms that it engages. A small imaginary one counts as real, and any under 50 cm⁻¹ is raised to that. Estimated vibrations come from a rule of ours, which turns a gas's rigid motions into soft vibrations and is fitted to calculated ones, so their prefactors are only typical ones. On 919 calculated states, most of them outside that fit, it misses the free energy's thermal part by 12% on average (about 13-fold in a rate at 280 °C), and by far more with bulky ligands, so it's shifted to match a like calculated state where there is one. Where H₂ meets a precursor's fragment, the estimate for a top or an added product is instead the median of the like calculated ones, which misses those by 7% on average. Every site is taken to cover 0.2 nm², to match the calculated one, to ignore its neighbours and to trap each molecule that strikes it while it's empty. Desorption follows from that by detailed balance. “At once” marks a constant over kT/h, about 10¹³ s⁻¹, where this theory fails and no spread is given. A reaction's rate is how fast an unreacted site is converted for good, if that were its only reaction. A product can fall back until its by-product leaves, or until a further step uses it up, which is assumed to take a second. Only the time that a site spends unreacted is counted, so a rate can exceed that step's. The rate includes the wait for a molecule, so it can't exceed the collisions, and methods that all reach that limit may still differ on the barrier. Tunnelling, other conformers and a weakly bound molecule's free gliding are left out, so the spread isn't the whole error. These are single steps on an ideal face, and not rates of growth.", "celsius": [150, 250, 350], "pressures_Pa": {"precursor": 10, "co-reactant": 100}}, "surfaces": {"oxidised Ru": {"is": "a disordered RuO₂ layer on Ru(0001), with 3.8 OH per nm² (a model of ruthenium's native oxide)", "note": "This is one patch of 1.6 nm², whose sites differ from each other and from other patches', and it has many forms of much the same energy. Its thickness and oxygen content were set, and not calculated. In r²SCAN+rVV10 some of its Ru have weak moments, which weren't checked against a measurement.", "work_function_eV": {"r²SCAN+rVV10": 5.54}}, "SiO₂": {"is": "amorphous SiO₂ with 4.1 OH per nm²", "note": "This is one patch of 1.5 nm² of one glass, whose sites differ from each other and from other patches'. It has strained small rings, and hollows about 5 Å deep.", "its_form_here": "These are the values of another form of the surface, 0.02 eV below the prepared one in r²SCAN+rVV10, to which it relaxed once a molecule was taken off.", "slab's_band_edges_from_the_vacuum_eV": {"r²SCAN+rVV10": {"highest_filled": -7.92, "lowest_empty": -1.73}, "HSE06-D3(BJ)": {"highest_filled": -8.86, "lowest_empty": -1.55}}}}, "precursor_on_the_clean_surfaces": {"oxidised Ru": {"cell": "1.57 nm², 132 atoms before the gas, 1×1 k-points and 540 eV", "whole_molecule": {"held_by": "3 bonds between its C and the face's Ru and 1 bond between its Ru and the face's O", "shortest_distances_Å": {"its C to the face's Ru": 1.89, "its Ru to the face's O": 1.97}, "its_most_stretched_bond": "Ru–C, by 44%", "bader_charge_of_the_bound_molecule_e": 0.23, "binding_energy_eV": {"r²SCAN+rVV10": -1.14, "rev-vdW-DF2": -0.59, "optB88-vdW": -0.79, "spread": "0.55 eV (48%)"}, "vibrations": "calculated", "desorption": {"log10_prefactor_per_second_at_250_C": 19.6, "log10_rate_constant_per_second": {"r²SCAN+rVV10": [7.1, 9.5, 11.1], "rev-vdW-DF2": ["at once", "at once", "at once"], "optB88-vdW": [11.3, 12.9, "at once"]}}}, "fastest_reaction_by_r²SCAN+rVV10_at_250_C": {"equation": "O–H* + Ru(tmm)(CO)₃ → O–Ru(CO)₃(tmm·H)*", "sort": "addition of the face's O–H to its tmm ligand and its Ru", "lengths_at_its_top_Å": {"O–H, parting": 1.0, "H–C, forming": 1.8, "Ru–O, forming": 2.73}, "bader_charge_of_the_gas's_atoms_at_its_end_e": 0.48, "barrier_eV": {"r²SCAN+rVV10": 1.05, "rev-vdW-DF2": 0.7, "optB88-vdW": 0.6, "spread": "0.45 eV (43%)"}, "top_eV": {"r²SCAN+rVV10": -0.09, "rev-vdW-DF2": 0.11, "optB88-vdW": -0.19, "spread": "0.30 eV"}, "reaction_energy_eV": {"r²SCAN+rVV10": -1.54, "rev-vdW-DF2": -1.25, "optB88-vdW": -1.56, "spread": "0.31 eV (20%)"}, "vibrations": "calculated", "log10_prefactor_per_second_at_250_C": 14.5}, "log10_rate_of_the_fastest_reaction_per_site_per_second": {"r²SCAN+rVV10": [-0.5, -0.7, -2.3], "rev-vdW-DF2": [-2.8, -3.0], "optB88-vdW": [0.7, -0.1, -2.2]}, "other_reactions": [{"equation": "Ru(tmm)(CO)₃ → Ru(tmm)(CO)₂* + CO*, and then CO leaves to the gas", "r²SCAN+rVV10": {"reaction_energy_with_the_by_product_in_the_gas_eV": 0.74}}, {"equation": "Ru(tmm)(CO)₃ → C₇H₅O₃Ru* + H*, by C–H scission", "r²SCAN+rVV10": {"top_eV": 0.3, "reaction_energy_eV": -0.24}}, {"equation": "Ru(tmm)(CO)₃ → Ru(tmm)(CO)₂* + CO", "r²SCAN+rVV10": {"reaction_energy_with_the_by_product_in_the_gas_eV": 0.33, "the_same_with_the_product_settled_to_a_lower_form_which_the_rates_do_not_use_eV": -0.47}}, {"equation": "Ru(tmm)(CO)₃ → Ru(CO)₃* + tmm*", "r²SCAN+rVV10": {"reaction_energy_eV": -0.67}}]}, "SiO₂": {"cell": "1.45 nm², 101 atoms before the gas, 1×1 k-points and 540 eV", "whole_molecule": {"held_by": "1 hydrogen bond between its O and the face's H", "shortest_distances_Å": {"its O to the face's H": 2.04}, "bader_charge_of_the_bound_molecule_e": 0.04, "binding_energy_eV": {"rev-vdW-DF2": -0.73, "optB88-vdW": -1.06, "HSE06-D3(BJ)": -0.93, "ωB97M-V": -0.89}, "vibrations": "calculated", "desorption": {"log10_prefactor_per_second_at_250_C": 17.6, "log10_rate_constant_per_second": {"r²SCAN+rVV10": [8.8, 10.5, 11.6], "rev-vdW-DF2": [10.3, 11.7, 12.7], "optB88-vdW": [6.3, 8.5, 9.9], "HSE06-D3(BJ)": [7.9, 9.8, 11.0], "ωB97M-V": [8.4, 10.2, 11.4], "spread": [4.0, 3.2, 2.8]}}}, "fastest_reaction_by_r²SCAN+rVV10_at_250_C": {"equation": "O–H* + Ru(tmm)(CO)₃ → O–Ru(CO)₃(tmm·H)*", "doubts": ["Some of these results are doubtful; see the notes after them."], "sort": "addition of the face's O–H to its tmm ligand and its Ru", "lengths_at_its_top_Å": {"O–H, parting": 1.51, "H–C, forming": 1.3, "Ru–O, forming": 3.41}, "bader_charge_of_the_gas's_atoms_at_its_end_e": 0.73, "barrier_eV": {"r²SCAN+rVV10": 1.03, "HSE06-D3(BJ)": 1.05, "ωB97M-V": 1.02}, "top_eV": {"r²SCAN+rVV10": 0.17, "rev-vdW-DF2": 0.24, "optB88-vdW": -0.1, "HSE06-D3(BJ)": 0.12, "ωB97M-V": 0.13, "spread": "0.34 eV (200%)"}, "reaction_energy_eV": {"r²SCAN+rVV10": -1.23, "rev-vdW-DF2": -1.05, "optB88-vdW": -1.39, "HSE06-D3(BJ)": -1.19, "ωB97M-V": -1.33, "spread": "0.34 eV (28%)"}, "vibrations": "calculated", "log10_prefactor_per_second_at_250_C": 12.0, "notes_on_the_results": {"doubts": ["By r²SCAN+rVV10 at 250 °C its product mostly falls back, so its rate rests on the assumed further step, and would be higher if that is quicker.", "Its reaction energy is that of a lower form of the product, to which no way was calculated."]}}, "log10_rate_of_the_fastest_reaction_per_site_per_second": {"r²SCAN+rVV10": [-3.4, -3.8, -5.5], "rev-vdW-DF2": [-4.3, -5.5, -6.9], "optB88-vdW": [-0.3, -2.2, -4.2], "HSE06-D3(BJ)": [-2.8, -4.1, -5.8], "ωB97M-V": [-3.0, -3.0]}, "other_reactions": [{"equation": "Ru(tmm)(CO)₃ → Ru(tmm)(CO)₂* + CO", "doubts": ["Some of these results are doubtful; see the notes after them."], "r²SCAN+rVV10": {"top_eV": 1.03, "reaction_energy_with_the_by_product_in_the_gas_eV": 0.93}, "notes_on_the_results": {"doubts": ["Its saddle is very loose, or another motion's."]}}]}}, "co_reactant_on_the_clean_surface": {"oxidised Ru": {"cell": "1.57 nm², 132 atoms before the gas, 1×1 k-points and 540 eV", "whole_molecule": {"held_by": "no bond or hydrogen bond, going by distances", "shortest_distances_Å": {"its H to the face's Ru": 1.98}, "its_most_stretched_bond": "H–H, by 6%", "bader_charge_of_the_bound_molecule_e": 0.08, "binding_energy_eV": {"r²SCAN+rVV10": -0.27, "rev-vdW-DF2": -0.15, "optB88-vdW": -0.15, "spread": "0.12 eV (44%)"}, "vibrations": "calculated", "desorption": {"log10_rate_constant_per_second": {"r²SCAN+rVV10": ["at once", "at once", "at once"], "rev-vdW-DF2": ["at once", "at once", "at once"], "optB88-vdW": ["at once", "at once", "at once"]}}}, "fastest_reaction_by_r²SCAN+rVV10_at_250_C": {"equation": "OH* + H₂ → H* + H₂O", "sort": "condensation of its H–H with the face's O–H group", "lengths_at_its_top_Å": {"H–O, forming": 1.56, "Ru–H, forming": 1.87}, "barrier_eV": {"r²SCAN+rVV10": 0.54, "rev-vdW-DF2": 0.55, "optB88-vdW": 0.61, "spread": "0.07 eV (13%)"}, "top_eV": {"r²SCAN+rVV10": 0.27, "rev-vdW-DF2": 0.4, "optB88-vdW": 0.46, "spread": "0.19 eV (70%)"}, "reaction_energy_with_the_by_product_in_the_gas_eV": {"r²SCAN+rVV10": 0.39, "rev-vdW-DF2": 0.43, "optB88-vdW": 0.5, "spread": "0.11 eV (28%)"}, "desorption_barrier_of_the_by_product_eV": {"r²SCAN+rVV10": 1.27, "rev-vdW-DF2": 1.13, "optB88-vdW": 1.16, "spread": "0.14 eV (11%)"}, "vibrations": "calculated", "log10_prefactor_per_second_at_250_C": 12.2}, "log10_rate_of_the_fastest_reaction_per_site_per_second": {"r²SCAN+rVV10": [-0.8, 0.0, 0.5], "rev-vdW-DF2": [-2.4, -1.3, -0.6], "optB88-vdW": [-3.0, -1.8, -1.0], "spread": [2.2, 1.8, 1.5]}, "other_reactions": [{"equation": "H₂ → H* + H*", "r²SCAN+rVV10": {"top_eV": -0.2, "reaction_energy_eV": -0.72}, "notes_on_the_results": {"doubts": ["At 250 °C its product mostly falls back."]}}]}}, "co_reactant_on_what_the_precursor_leaves_at_250_C": {"oxidised Ru": {"the_fragment": "It's the product of O–H* + Ru(tmm)(CO)₃ → O–Ru(CO)₃(tmm·H)*. The fragment is taken as given. By r²SCAN+rVV10 at 250 °C and 10 Pa it forms at 10^-0.6 s⁻¹ for each site, and falls back at 10^-0.6 s⁻¹. ·H₂ marks a ligand that has taken up two hydrogens. An atom that is called the face's may be the fragment's.", "cell": "1.57 nm², 149 atoms before the gas, 1×1 k-points and 540 eV", "whole_molecule": {"held_by": "no bond or hydrogen bond, going by distances", "shortest_distances_Å": {"its H to the face's Ru": 2.87}, "bader_charge_of_the_bound_molecule_e": 0.01, "binding_energy_eV": {"r²SCAN+rVV10": -0.12, "rev-vdW-DF2": -0.09, "optB88-vdW": -0.12, "spread": "0.03 eV (25%)"}, "vibrations": "calculated", "desorption": {"log10_rate_constant_per_second": {"r²SCAN+rVV10": ["at once", "at once", "at once"], "rev-vdW-DF2": ["at once", "at once", "at once"], "optB88-vdW": ["at once", "at once", "at once"]}}}, "fastest_reaction_by_r²SCAN+rVV10_at_250_C": {"equation": "Ru(CO)₃(tmm·H)* + H₂ → Ru(CO)₂(tmm·H)(H₂)* + CO", "doubts": ["Some of these results are doubtful; see the notes after them."], "sort": "displacement of the fragment's CO", "lengths_at_its_top_Å": {"Ru–C, parting": 3.18, "Ru–H, forming": 3.88}, "desorption_barrier_of_the_by_product_eV": {"r²SCAN+rVV10": 1.3, "rev-vdW-DF2": 1.17, "optB88-vdW": 1.2, "spread": "0.13 eV (10%)"}, "vibrations": "calculated", "log10_prefactor_per_second_at_250_C": 14.0, "notes_on_the_results": {"doubts": ["Another proposed path, which might be lower, came to nothing in DFT.", "Its saddle is very loose, or another motion's."]}}, "other_reactions": [{"equation": "Ru(CO)₃(tmm·H)* + H₂ → RuH(CO)₃* + tmm·H₂"}, {"equation": "Ru(CO)₃(tmm·H)* + H₂ → RuH(CO)₃(tmm·H)* + H*, with that H on an atom that held the fragment", "notes_on_the_results": {"doubts": ["At 250 °C its product mostly falls back.", "At its path's end the fragment's metal has lost its last bond to the face, which the equation doesn't show.", "A path with a saddle 0.22 eV lower was passed over, for its poorer product or its other stages."]}}]}}, "comparison": {"about": "These are calculated steps on ideal slabs, and no forecast of whether or where a film grows, even where the methods agree. A rule that we built on such steps called 22 of 50 published cases of selective deposition rightly (44%), where always saying “no selectivity” gets 25. What follows comes from the same states as the rates above. The precursor's uptake is how often an empty site gains it for at least a second. Where the bound molecule stays that long, every collision is assumed to count, less any that a calculated saddle before that state turns back. Otherwise it's the collisions times the chance of its likeliest reaction that leaves its central atom there. It has a range where a product can fall back or carry that atom off, or where the whole molecule, if it ignored its neighbours, would fill most sites but leaves within a second, as the further step that uses that state up takes a second or no time. Where r²SCAN+rVV10 has a by-product leave within that second, its calculated exit is the further step, and gives no range.", "log10_of_the_precursor's_uptake_on_oxidised Ru_over_that_on_SiO₂": {"r²SCAN+rVV10": [2.9, 3.1, "0.5 to 4.8"], "rev-vdW-DF2": [1.5, "0.7 to 2.5", "-1.2 to 4.7"], "optB88-vdW": [1.0, "0.4 to 2.1", "-1.5 to 4.3"], "spread": [1.9, 2.7, 2.0]}, "at_250_C": "By r²SCAN+rVV10, on oxidised Ru the precursor is taken up by reacting (O–H* + Ru(tmm)(CO)₃ → O–Ru(CO)₃(tmm·H)*), at about 10^-1 s⁻¹. On oxidised Ru that reaction may have an easier way than the one that is given, so the rate may be too low. On SiO₂ the precursor is taken up by reacting (O–H* + Ru(tmm)(CO)₃ → O–Ru(CO)₃(tmm·H)*), at about 10^-4 s⁻¹. Its calculated uptake is at least tenfold faster on oxidised Ru by r²SCAN+rVV10, but left undecided between the two by rev-vdW-DF2 and optB88-vdW."}, "run_times": {"about": "Measured hours of all the calculations that this pair draws on, most of which other records share. A card is a GPU.", "programs": ["dft", "dft", "PET-MAD-S 1.6.0", "PET-OMat-S 1.0.0", "dft-python", "dft-python", "simple-dftd3 1.7"], "r²SCAN+rVV10": {"core_hours": 3359.83, "card_hours": 5.21}, "rev-vdW-DF2": {"core_hours": 246.53}, "optB88-vdW": {"core_hours": 246.77}, "HSE06-D3(BJ)": {"core_hours": 5.19, "card_hours": 0.09}, "ωB97M-V": {"core_hours": 29.33, "card_hours": 0.23}, "searches, and other runs": {"core_hours": 1050.33, "card_hours": 0.21}}}